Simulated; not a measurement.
{"step": "SiH4* → SiH3* + H*", "covered_by": "(CH3)3CN*, 4 in the cell, or 2.4 a nm²", "face": "tetragonal MoSi₂(112)", "about": "Part of a network of reactions for the thermal atomic layer deposition of MoSi2 on itself. The slab was cut from the crystal at rev-vdW-DF2's lattice (a = 3.215, c = 7.867 Å), and is 8.3 Å thick, with its lowest 57% of atoms held and Si outermost. In rev-vdW-DF2 it had the lowest surface energy of 19 endings of 9 low-index faces that aren't polar, each in its smallest cell, at chemical potentials midway between those of the film's equilibria with its two neighbouring solids. In rev-vdW-DF2's tests of this slab with Cl, CO and an adatom, a finer k-mesh than the energies' moved an energy of adsorption by up to 0.02 eV (1.8%), a wider cell (where the site was the same) by 0.03 eV (2.3%), and more held layers by 0.09 eV (7.4%), where the percentages are of those energies' mean size. Its outer atoms shift off their symmetric places, in patterns that lie within 0.02 eV a cell of one another. The film is taken to be this form of the crystal, though it may grow in another, or be amorphous.", "method": "Plane-wave PAW DFT in our DFT code. rev-vdW-DF2 made the structures and vibrations, from starts that learned potentials proposed, and r²SCAN+rVV10, optB88-vdW and RPBE are single points on those structures. optB88-vdW is close kin to rev-vdW-DF2, so their agreement shows little. RPBE has no dispersion, so it binds large fragments too weakly, to the slab and to each other. A star marks what is adsorbed. Energies are electronic, with no zero-point energy unless they say so. PET-MAD ran with D3 dispersion. The slab is Mo32Si80, with its lowest 64 atoms held, in a cell of 1.65 nm² by 27.5 Å, with a dipole correction. Its k-mesh is 2×2 shifted for structures and 2×2 shifted for energies, which are extrapolated from a Gaussian smearing of 0.2 eV. Each energy had a search for lower electronic states. rev-vdW-DF2's also tested for a magnet, and the other methods have spin only where it found one. In a bond or a structure the slab's atoms are marked (s) and the layer's (l), and z is from the slab's highest atom under the layer alone. Atoms count as bonded within 1.22 times the sum of their covalent radii plus 0.1 Å, and hollows of different stacking aren't told apart. Wavenumbers are with the slab held still, so by the reduced mass the stretch of a bond to one of its atoms is too low, by up to about half where that atom is much the lighter. The layer is held still too, so the stretch of a heavy atom's bond to one of its light atoms can be several times too low. The layer's copies are spectators, and whatever the equation names is added to them. Every structure has that same count, which stay whole on the slab but are arranged anew, and its energy is taken against the layer alone, as its own search arranged it, which needn't be the lowest way. What is added can squeeze the spectators into the rest of a small cell, which can cost more than on a wide face at this coverage. Only a metal atom that is added, bare or in a complex, may bond to spectators, and not if one of its ligands is their like. Any other bond to one counts as another species, and so as another step. Whether such a layer would form, or last at a process's temperature, isn't tested here. Each reactant and product is at its lowest found, in a cell of its own with the whole layer. But SiH4* was sought by landing the free molecule, so a lower form may lie behind a barrier. A path may pass through such a form, and the values still count from the given one.", "the_layer_alone_in_rev-vdW-DF2": {"copies_by_their_bonds": {"N to 1 Mo and 2 Si": 4}}, "search": "The learned potential PET-MAD began 18 scans and 40 guesses with the bonds half made, tried tops in 80 further arrangements of the spectators, and refined the lowest. DFT tried 2 of its lowest paths, and a lower one may exist. Moves between sites, of the spectators too, are taken to be faster than the step.", "known_errors": ["Against 15 barriers of small molecules on Ru, Rh, Ir and NiAl, derived from measurements (three are those of functionals that match molecular beams, one of them RPBE), the mean absolute error was 0.41 eV (46% of the mean size) in rev-vdW-DF2, 0.50 (55%) in r²SCAN+rVV10, 0.35 (39%) in optB88-vdW and 0.16 (18%) in RPBE. On average rev-vdW-DF2 put the 7 from the gas 0.56 eV (77%) too low, the 5 splittings on the surface 0.29 eV (31%) too low and the 3 recombinations 0.28 eV (22%) too high. In rev-vdW-DF2, 29 differences between them of over 0.2 eV (0.87 on average) were 58% off, and 86% had the right sign. So rev-vdW-DF2 missed our pass mark (0.2 eV and 25%, with differences under 50% off and 85% right in sign). RPBE met it. Trends between faces are barely tested. No measured case had a halogen, a precursor or a large ligand, or was on Mo or a silicide.", "That check is of clean faces. Among spectators only two values were checked, water's binding among O on Ru and CO's barrier to burning among O on Rh (with 0.44 of a layer, against the measured 0.5), and the mean absolute error was 0.18 eV (20% of the mean size) in rev-vdW-DF2, 0.33 (37%) in r²SCAN+rVV10, 0.18 (21%) in optB88-vdW and 0.27 (30%) in RPBE. These are too few for a pass.", "A lower arrangement may exist. A fragment that is no step's reactant has seldom had such a start.", "Of 161 random states and tops on covered faces, a search twice as long from another seed found one lower by over 0.1 eV for 29 (18%), by 1.12 eV at most, and only a higher one for 25. It found one for 1 of the 2 that had none.", "In 14 random cases with no spin in the narrower cells, VASP's r²SCAN+rVV10 gave the saddles' heights over their two ends within 0.008 eV of this program's on average (1.0% of their mean size), and 0.04 eV at worst."], "outcome": "The top is a saddle that was converged on DFT's forces, with a negative curvature along its mode. DFT relaxations from its two sides gave the structures before and after it. Those could stop at 0.05 eV/Å, so either may be a shelf and no true minimum.", "top_above_the_reactants_eV": {"covered": {"rev-vdW-DF2": 1.01, "r²SCAN+rVV10": 1.01, "optB88-vdW": 1.11, "RPBE": 1.45, "range": "0.44 eV, 38% of their mean size (0.10 eV without RPBE)"}, "clean": {"rev-vdW-DF2": 0.46, "r²SCAN+rVV10": 0.39, "optB88-vdW": 0.55, "RPBE": 0.6}}, "top_above_the_free_molecule_eV": {"covered": {"rev-vdW-DF2": 0.75, "r²SCAN+rVV10": 0.75, "optB88-vdW": 0.75, "RPBE": 1.62, "range": "0.87 eV, 90% of their mean size (0.00 eV without RPBE)", "signs": "agree"}, "clean": {"rev-vdW-DF2": 0.23, "r²SCAN+rVV10": 0.16, "optB88-vdW": 0.28, "RPBE": 0.7}}, "top_above_the_products_eV": {"covered": {"rev-vdW-DF2": 1.81, "r²SCAN+rVV10": 2.01, "optB88-vdW": 1.87, "RPBE": 1.84, "range": "0.20 eV, 11% of their mean size (0.20 eV without RPBE)"}, "clean": {"rev-vdW-DF2": 1.54, "r²SCAN+rVV10": 1.64, "optB88-vdW": 1.62, "RPBE": 1.69}}, "reaction_energy_eV": {"covered": {"rev-vdW-DF2": -0.8, "r²SCAN+rVV10": -1.0, "optB88-vdW": -0.76, "RPBE": -0.39, "range": "0.61 eV, 83% of their mean size (0.24 eV without RPBE)", "signs": "agree"}, "clean": {"rev-vdW-DF2": -1.08, "r²SCAN+rVV10": -1.25, "optB88-vdW": -1.06, "RPBE": -1.09}}, "rise_of_the_top_from_the_clean_face_eV": {"rev-vdW-DF2": 0.51, "r²SCAN+rVV10": 0.58, "optB88-vdW": 0.48, "RPBE": 0.92, "range": "0.44 eV, 71% of their mean size (0.10 eV without RPBE)", "signs": "agree"}, "rates": {"about": "By transition-state theory, at kT/h over the highest in free energy of the top and the two sides, with no tunnelling, diffusion or count of equivalent paths. Where two fragments meet, a constant is per site, and is to be multiplied by both coverages. The adsorbate's atoms vibrate harmonically on a rigid slab, with imaginary modes and those under 50 cm⁻¹ raised to that, which understates the entropy of what is loosely bound. They leave out the layer's own vibrations and the entropy of its arrangements.", "°C": [200, 300, 400], "forward": {"rev-vdW-DF2_zero_point_change_to_the_top_eV": -0.07, "rev-vdW-DF2_prefactor_over_the_top_at_300_°C_per_s": "5.6e+10", "log10_rate_constant_per_s": {"rev-vdW-DF2": [0.7, 2.5, 3.7], "r²SCAN+rVV10": [0.8, 2.5, 3.7], "optB88-vdW": [-0.3, 1.6, 3.0], "RPBE": [-3.9, -1.3, 0.4], "range": [4.7, 3.8, 3.3], "range_without_RPBE": [1.1, 0.9, 0.7]}}, "backward": {"rev-vdW-DF2_zero_point_change_to_the_top_eV": -0.1, "rev-vdW-DF2_prefactor_over_the_top_at_300_°C_per_s": "8.0e+12", "log10_rate_constant_per_s": {"rev-vdW-DF2": [-5.4, -2.2, 0.1], "r²SCAN+rVV10": [-7.5, -3.9, -1.4], "optB88-vdW": [-6.1, -2.7, -0.4], "RPBE": [-5.7, -2.4, -0.1], "range": [2.1, 1.7, 1.5], "range_without_RPBE": [2.1, 1.7, 1.5]}}, "from_the_gas": {"about": "Of an ideal gas that is trapped at every collision, and then either leaves or takes this step, on 15 sites a nm². It assumes a free way to where the path begins, which may be a ready hole in the layer, so the real chance may be orders of magnitude lower.", "collisions_per_site_and_s_at_10_Pa": [14000.0, 13000.0, 12000.0], "log10_chance_per_collision_if_the_way_in_is_free": {"rev-vdW-DF2": [-10.7, -9.3, -8.3], "r²SCAN+rVV10": [-10.7, -9.3, -8.3], "optB88-vdW": [-10.8, -9.4, -8.3], "RPBE": [-20.0, -17.0, -14.8], "range": [9.3, 7.7, 6.5], "range_without_RPBE": [0.1, 0.1, 0.0]}}}, "in_rev-vdW-DF2": {"apart": {"SiH4*": "it lies clear of the slab", "H*": "H to 1 Si", "SiH3*": "Si to 1 Si"}, "along_the_path": {"before": {"eV_against_the_top_on_the_structures_mesh": -1.04, "parting_Si1–H4_Å": 1.49, "bonded": "it lies clear of the slab"}, "top": {"eV_against_the_top_on_the_structures_mesh": 0.0, "parting_Si1–H4_Å": 1.68, "bonded": "Si to 1 Si"}, "after": {"eV_against_the_top_on_the_structures_mesh": -1.09, "parting_Si1–H4_Å": 3.03, "bonded": "Si to 1 Si; H to 1 Mo and 1 Si"}}, "at_the_top": {"bonds_to_the_slab_Å": {"Si1–Si(s)": [2.62]}, "own_bonds_Å": {"Si1–H2": 1.52, "Si1–H3": 1.52, "Si1–H4": 1.68, "Si1–H5": 1.49}, "bader_charge_e": -0.28, "bader_charges_e": {"Si1": 2.16, "H2": -0.65, "H3": -0.65, "H4": -0.48, "H5": -0.65}, "work_function_eV": {"the_layer_alone": 3.35, "with_it": 3.61}, "wavenumbers_cm-1": "517i 129 174 256 296 423 627 775 879 889 948 1028 1987 2023 2196", "to_the_nearest_spectators_Å": ["H5–H(l) 2.04", "Si1–H(l) 2.65", "Si1–H(l) 2.84"], "structure_Å": "Si1 0.00 0.00 2.47; H2 1.13 0.38 3.42; H3 -0.67 -1.03 3.36; H4 0.93 0.38 1.13; H5 -0.92 1.17 2.44; Si(s) -0.59 -1.11 0.18; H(l) -2.73 2.10 2.60; H(l) 0.86 -2.50 2.35; H(l) 1.19 2.58 2.42"}}, "notes": ["Some of the clean face's values are from a cell of another width.", "In RPBE the reactant lies above the free molecule at this structure, so barriers and rates from that state mean little there."], "run_times": ["a search for a fragment's layers with the learned potential PET-MAD (224 atoms): 6,146 s on 16 vCPUs (AMD EPYC).", "anneals by molecular dynamics, and relaxations with a learned potential, and not DFT (168 atoms): 145 s on one shared H100.", "relaxations with a learned potential, and not DFT (168 atoms): 2 s on one shared H100.", "rev-vdW-DF2 relaxation of a slab in our DFT code, 2 runs (168 atoms): 158 to 233 s each on 16 vCPUs (AMD EPYC).", "rev-vdW-DF2 single point on a slab in our DFT code, with a search for lower electronic states, 3 runs (168 to 173 atoms): 53 to 275 s each on 16 vCPUs (AMD EPYC).", "a search for a fragment's poses with the learned potential PET-MAD (117 atoms): 406 s on 16 vCPUs (Intel Xeon).", "a search for a step's saddles with the learned potential PET-MAD, 2 runs (117 to 173 atoms): 2,883 to 3,867 s each on 16 vCPUs (AMD EPYC).", "a search for a fragment's poses among spectators with the learned potential PET-MAD (173 atoms): 547 s on 16 vCPUs (AMD EPYC).", "rev-vdW-DF2 search for a saddle and its ends in our DFT code, with the learned potential PET-MAD choosing the steps (173 atoms): 1,954 s on 16 vCPUs (Intel Xeon).", "r²SCAN+rVV10 single point on a slab in our DFT code, with a search for lower electronic states, 2 runs (168 to 173 atoms): 156 to 237 s each on 16 vCPUs (AMD EPYC, Intel Xeon).", "optB88-vdW single point on a slab in our DFT code, with a search for lower electronic states, 2 runs (168 to 173 atoms): 53 to 96 s each on 16 vCPUs (AMD EPYC, Intel Xeon).", "RPBE single point on a slab in our DFT code, with a search for lower electronic states, 2 runs (168 to 173 atoms): 32 to 41 s each on 16 vCPUs (AMD EPYC).", "rev-vdW-DF2 force constants of an adsorbate by finite differences in our DFT code (173 atoms): 857 s on 16 vCPUs (Intel Xeon)."]}